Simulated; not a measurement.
{"formula": "Ca2NiSn2", "space_group": "C2/m", "property": "surface energy and work function", "of": {"face": "(0 1 0)", "termination": "Ca2NiSn2, with Ca2NiSn2 at 2.27 Å beneath it as cut"}, "method": {"name": "r²SCAN on a slab", "program": "dft", "known_error": "In our r²SCAN tests, work functions were 0.2 eV too low on average and up to 0.7 (37 faces of 16 crystals), and five elements' mean surface energies within 21% of measurement; compounds' are untested."}, "notes": ["The slab has no spin, so any moment that Ni would take up at the face is left out.", "The surface stress is rough: in our test on one face of a metal, it went from 0.8 to 1.9 N/m with the mesh and the thickness.", "The cut breaks 18.5 Ca–Sn (3.17 to 3.44 Å), 7.4 Ca–Ni (3.28 to 3.38 Å), 5.5 Ca–Ca (3.94 to 4.02 Å) and 3.7 Ni–Sn (2.56 Å) bonds per nm², for the two new faces together.", "The slab is bare and stoichiometric. A learned potential (PET-OMat) chose its cut and starting positions, from which r²SCAN relaxed it. A reconstruction may have been missed, and no other thickness was tried.", "The values leave out spin–orbit coupling."], "structure": {"cell": {"a": 11.141, "b": 4.547, "c": 10.994, "beta": 117.96}, "sites": [["Ca", "4i", 0.0014, 0, 0.3343], ["Ca", "4i", 0.186, 0, 0.1093], ["Ni", "4i", 0.2788, 0, 0.6482], ["Sn", "4i", 0.3364, 0, 0.4381], ["Sn", "4i", 0.4878, 0, 0.1279]], "relaxed_in": "r²SCAN", "starting_structure": "a calculated one from the Materials Cloud three-dimensional crystals database, as copied in the data set Massive Atomic Diversity", "slab": {"atoms": 50, "thickness_A": 11.4, "surface_cell": {"a": 10.99, "b": 11.14, "gamma": 62.0}}}, "values": {"surface_energy_J_per_m2": 1.01, "work_function_eV": 3.57, "tensile_surface_stress_averaged_over_directions_N_per_m": 0.6, "outer_atoms_move_out_from_slab_middle_A": {"Ca": {"least": -0.14, "greatest": -0.01}, "Ni": -0.24, "Sn": {"least": 0.04, "greatest": 0.18}}}, "ground_state": {"method": "r²SCAN", "program": "dft", "energy_above_hull_meV_per_atom": 0, "magnetic_order": "none"}, "run_times": {"this_property": ["The learned potential PET-OMat, first guess at the structure, which DFT may not use (10 atoms): 14 s on 4 vCPUs (AMD EPYC).", "The learned potential PET-OMat, screening and relaxations of candidate slabs, 3 runs (at most 112 atoms): from 22 s (1 face) to 2.9 min (14 faces) on 16 vCPUs, summing to 3.7 min.", "r²SCAN relaxation in a fixed cell, 3 runs (cell with vacuum): from 30 s (20 atoms, 64 k-points, 5 steps) to 97 s (50 atoms, 16 k-points, 6 steps) on 16 vCPUs (AMD EPYC), summing to 3.1 min.", "r²SCAN single point, 6 runs: from 38 s (10 atoms, 864 k-points) to 2.8 min (10 atoms, 725 k-points) on 16 vCPUs, summing to 7.8 min.", "Together these used 3.9 vCPU-hours.", "These runs were for 3 cuts of its faces together."]}}